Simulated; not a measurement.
{"formula": "Ge0.111Sn0.889", "space_group": "Fd-3m", "property": "random alloy", "of": {"alloy": "Ge1-xSnx", "x": 0.889}, "method": {"name": "r²SCAN on a special quasirandom cell of 90 atoms, at 0 K and without the entropy of mixing; the gap is HSE06's without spin–orbit coupling, self-consistent on one k-point, plus what a dense mesh adds in the end members, and with degenerate band edges averaged", "program": "The DFT code, and icet 4.0 for the arrangement", "known_error": "In our tests on 14 alloys of tetrahedral semiconductors, the gap (with spin–orbit coupling, where that was calculated) was on average 0.2 eV narrower than the measured one (mostly at low temperature); outside the nitrides the bowing was on average 0.1 eV off, and usually too small; and six alloys' interaction parameters lay on average 0.03 eV from those fitted to phase diagrams, usually above."}, "notes": ["Sn's gap counts as negative, since its bands are inverted.", "The distances are means over each shared site's 4 nearest atoms.", "Our list of phases has no other structure of this formula, so none was compared."], "structure": {"origin_choice": 2, "cell": {"a": 6.469}, "sites": [[{"Ge": 0.111, "Sn": 0.889}, "8a", 0.125, 0.125, 0.125]], "relaxed_in": "r²SCAN", "starting_structure": "one between the relaxed Ge and Sn, both begun in the structure of Ge, which is a measured one from the Crystallography Open Database"}, "values": {"band_gap_eV": 0, "band_gap_with_spin_orbit_eV": 0, "bowing_at_this_x_eV": 1.73, "end_members_gaps_in_this_structure_eV": {"Ge": 0.77, "Sn": -0.41}, "mixing_energy_meV_per_atom": 19.2, "interaction_parameter_eV_per_shared_site": 0.194, "formation_energy_eV_per_atom": 0.019, "density_g_per_cm3": 5.57, "volume_Å3_per_atom": 33.83, "volume_above_vegards_law_percent": 0.1, "mean_nearest_neighbour_distances_Å": {"Ge–Ge": 2.55, "Ge–Sn": 2.69, "Sn–Sn": 2.83}}, "ground_state": {"method": "r²SCAN", "program": "dft", "energy_above_hull_meV_per_atom": 19}, "notes_on_the_results": {"notes": ["The bands are inverted, the s-like level lying 0.45 eV below the p-like top.", "With the coupling the bands are inverted, the s-like level lying 0.64 eV below the p-like top.", "The structure is the supercell's average, in Ge's symmetry, and the atoms lie up to 0.21 Å from its sites. A learned potential took the relaxation's first steps, and DFT finished it.", "The formation energy is relative to grey Sn and diamond Ge."]}, "run_times": {"this_property": ["r²SCAN single point, 5 runs (2 atoms): from 1 s (9×9×9 k-mesh) to 9 s (360 k-points) on 4 vCPUs, summing to 22 s.", "r²SCAN relaxation, 3 runs (2 atoms): from 2 s (7×7×7 k-mesh, 4 steps) to 13 s (14×14×14 k-mesh, 2 steps) on 4 vCPUs, summing to 19 s.", "r²SCAN relaxation (90 atoms, 2×2×2 k-mesh, 4 steps): 32 min on 16 vCPUs (AMD EPYC).", "r²SCAN single point with band energies, 9 runs (2 atoms): from 1 s (9×9×9 k-mesh, bands at 9 k-points) to 4 s (45 k-points, bands at 3 k-points) on 4 vCPUs, summing to 26 s.", "r²SCAN single point with band energies (90 atoms, 1 k-point, bands at 1 k-point): 79 s on 16 vCPUs (AMD EPYC).", "The learned potential PET-MAD, relaxations of the shaken end members, with the choice of their supercell (90 atoms): 69 s on 4 vCPUs (AMD EPYC).", "HSE06 single point with band energies, 4 runs (2 atoms, bands at 3 k-points): from 14 s (45 k-points) to 18 s (6×6×6 k-mesh) on 16 vCPUs (AMD EPYC), summing to 64 s.", "icet and the learned potential PET-MAD, search for a special quasirandom structure, and its relaxation to start DFT from (90 atoms): 34 s on 4 vCPUs (Intel Xeon).", "r²SCAN+SOC single point with band energies, 2 runs (2 atoms, 45 k-points, bands at 3 k-points): 10 to 14 s each on 4 vCPUs (AMD EPYC).", "r²SCAN+SOC single point with band energies (90 atoms, 1 k-point, bands at 1 k-point): 36 min on 32 vCPUs (Intel Xeon).", "HSE06 single point with unfolded bands (90 atoms, 1 k-point, bands at 1 k-point): 19 min on 32 vCPUs (AMD EPYC).", "Together these used 39 vCPU-hours.", "Its runs, timed or not, include those on its pure end members."]}}